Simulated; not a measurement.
{"formula": "W3MoS8", "space_group": "P-6m2", "property": "infrared spectrum", "method": {"name": "r²SCAN+rVV10, from the harmonic vibrations at Γ and the Born charges, with the response to a field in r²SCAN", "program": "dft", "known_error": "In our tests of r²SCAN on 200 measured infrared and Raman lines of 41 crystals, half of the frequencies were within 1.6% and nine in ten within 7%, soft ones worst, but no intensity was compared with a measurement."}, "notes": ["By symmetry, the optical modes are 5A1′ + 5E″, seen in Raman spectra alone; 6A2″, seen in infrared spectra alone; and 6E′, seen in both Raman and infrared spectra.", "The lines are at their harmonic, transverse frequencies. Stability away from Γ wasn't calculated. Intensities are areas, averaged over directions and for a mole of the formula as it's written. A relative one has the largest as 100, and is null where symmetry forbids the line. Brackets give the direction of the field that is absorbed. Only the main shares of the kinetic energy are given. A line with no motion named may still stretch bonds.", "The values leave out spin–orbit coupling."], "caution": "Some of these results are doubtful; see the notes after them.", "values": {"infrared_active_lines": 12, "strongest_line_cm-1": 384, "its_intensity_km_per_mol": 38.7, "total_intensity_km_per_mol": 72.3, "highest_polar_longitudinal_frequency_cm-1": 473, "lines": [{"frequency_cm-1": 18, "symmetry": "E″", "relative_intensity": null, "raman_active": true, "kinetic_energy": "W 74%, S 26%"}, {"frequency_cm-1": 19, "symmetry": "E′ (⊥ c)", "relative_intensity": 0, "raman_active": true, "kinetic_energy": "W 49%, S 30%, Mo 20%"}, {"frequency_cm-1": 27, "symmetry": "E′ (⊥ c)", "relative_intensity": 0, "raman_active": true, "kinetic_energy": "W 38%, S 32%, Mo 29%"}, {"frequency_cm-1": 31, "symmetry": "A1′", "relative_intensity": null, "raman_active": true, "kinetic_energy": "W 75%, S 25%"}, {"frequency_cm-1": 34, "symmetry": "A2″ (∥ c)", "relative_intensity": 0, "raman_active": false, "kinetic_energy": "W 50%, S 30%, Mo 20%"}, {"frequency_cm-1": 47, "symmetry": "A2″ (∥ c)", "relative_intensity": 0, "raman_active": false, "kinetic_energy": "W 38%, S 32%, Mo 30%"}, {"frequency_cm-1": 286, "symmetry": "E″", "relative_intensity": null, "raman_active": true, "kinetic_energy": "S 100%", "motion": "stretches Mo–S"}, {"frequency_cm-1": 296, "symmetry": "E″", "relative_intensity": null, "raman_active": true, "kinetic_energy": "S 100%", "motion": "stretches W–S"}, {"frequency_cm-1": 297, "symmetry": "E′ (⊥ c)", "relative_intensity": 0, "raman_active": true, "kinetic_energy": "S 100%", "motion": "stretches W–S"}, {"frequency_cm-1": 298, "symmetry": "E″", "relative_intensity": null, "raman_active": true, "kinetic_energy": "S 100%", "motion": "stretches W–S"}, {"frequency_cm-1": 356, "symmetry": "E′ (⊥ c)", "relative_intensity": 55, "raman_active": true, "kinetic_energy": "S 74%, W 26%", "motion": "stretches W–S"}, {"frequency_cm-1": 356, "symmetry": "E″", "relative_intensity": null, "raman_active": true, "kinetic_energy": "S 74%, W 26%", "motion": "stretches W–S"}, {"frequency_cm-1": 356, "symmetry": "E′ (⊥ c)", "relative_intensity": 0, "raman_active": true, "kinetic_energy": "S 74%, W 26%", "motion": "stretches W–S"}, {"frequency_cm-1": 384, "symmetry": "E′ (⊥ c)", "relative_intensity": 100, "raman_active": true, "kinetic_energy": "S 60%, Mo 40%", "motion": "stretches Mo–S"}, {"frequency_cm-1": 412, "symmetry": "A1′", "relative_intensity": null, "raman_active": true, "kinetic_energy": "S 100%", "motion": "stretches Mo–S"}, {"frequency_cm-1": 422, "symmetry": "A1′", "relative_intensity": null, "raman_active": true, "kinetic_energy": "S 100%", "motion": "stretches W–S"}, {"frequency_cm-1": 423, "symmetry": "A2″ (∥ c)", "relative_intensity": 0, "raman_active": false, "kinetic_energy": "S 100%", "motion": "stretches W–S"}, {"frequency_cm-1": 426, "symmetry": "A1′", "relative_intensity": null, "raman_active": true, "kinetic_energy": "S 100%", "motion": "stretches W–S"}, {"frequency_cm-1": 438, "symmetry": "A2″ (∥ c)", "relative_intensity": 18, "raman_active": false, "kinetic_energy": "S 74%, W 26%", "motion": "stretches W–S"}, {"frequency_cm-1": 440, "symmetry": "A1′", "relative_intensity": null, "raman_active": true, "kinetic_energy": "S 75%, W 25%", "motion": "stretches W–S"}, {"frequency_cm-1": 442, "symmetry": "A2″ (∥ c)", "relative_intensity": 0, "raman_active": false, "kinetic_energy": "S 75%, W 25%", "motion": "stretches W–S"}, {"frequency_cm-1": 473, "symmetry": "A2″ (∥ c)", "relative_intensity": 13, "raman_active": false, "kinetic_energy": "S 61%, Mo 39%", "motion": "stretches Mo–S"}]}, "structure": {"cell": {"a": 3.171, "c": 24.954}, "sites": [["W", "1a", 0, 0, 0], ["W", "2h", "1/3", "2/3", 0.2503], ["Mo", "1b", 0, 0, 0.5], ["S", "2g", 0, 0, 0.1877], ["S", "2g", 0, 0, 0.3129], ["S", "2h", "1/3", "2/3", 0.0626], ["S", "2h", "1/3", "2/3", 0.4376]], "relaxed_in": "r²SCAN+rVV10", "starting_structure": "an ordered model of a disordered alloy, made by putting other elements into a structure from the Materials Project or the Crystallography Open Database and relaxing it with the learned potential PET-OMat"}, "ground_state": {"method": "r²SCAN+rVV10", "program": "dft", "energy_above_hull_meV_per_atom": 0, "magnetic_order": "none"}, "notes_on_the_results": {"notes": ["The Born charges, as means over directions and each element's atoms, are −0.39 for W, −0.73 for Mo and 0.24 for S.", "The lowest vibration at Γ, at 18 cm⁻¹, is too near zero to tell whether the crystal would distort.", "The remaining notes are on the crystal's structure and ground state.", "At its size, the gap in r²SCAN+rVV10 is typically 20 to 40% too narrow, by our tests, and can be under half the real one."]}, "run_times": {"this_property": ["r²SCAN+rVV10 finite-difference Γ-point phonons with their ground state (12 atoms, 162 k-points): 67 s on 16 vCPUs (AMD EPYC).", "r²SCAN DFPT permittivity and Born charges with their ground state (12 atoms, 162 k-points, 162-point k-mesh for the density and further k-points of its own for the field's response): 30 s on 16 vCPUs (AMD EPYC).", "Together these used 26 vCPU-minutes."]}}